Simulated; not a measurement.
{"material": "amorphous Ta₅₄Ti₂₈Si₁₈ oxide", "family": "optical oxide films and glasses", "design": {"base": "Ta", "second": "Ti", "second_percent": 28, "third": "Si", "third_percent": 18, "fourth": null, "fourth_percent": 0}, "nominal_atomic_percent": {"O": 69.42, "Si": 5.5, "Ta": 16.51, "Ti": 8.56}, "method": "One cell of this glass, which learned potentials quenched from the melt and DFT then relaxed. One cell's values scatter about the glass's. Springs kept the hot anions from pairing. So fast a quench leaves more disorder than a real glass has, and the composition may really crystallise or unmix. VASP then calculated the cells in r²SCAN+rVV10 at one k-point, without spin. A cell counts as relaxed if no force is over 0.15 eV/Å. A learned potential proposes how the ions follow a strain or a field, and directions in which it slides are pinned. That can leave one cell's modulus a fifth too high. The moduli are Voigt's averages, an upper bound. Neighbours are counted within 1.32 times the cation's usual distance to its three nearest anions, and their means are over the cations. The mean bond length averages each kind of bond's median. The formation energy is from the elements' crystals and molecules, whose runs had their own cutoff and k-meshes, with no correction. The electrons' responses are plain r²SCAN's. The spectrum is of independent electrons on a finer mesh, with the empty bands raised by HSE06's shift. Tauc's line is fitted where α is 30,000 to 200,000 per cm, and no gap is given where it ends well below the cells' lowest transitions. The index is at 633 nm, from ε∞ in a finite field, with that spectrum's dispersion.", "check_against_measurements": {"summary": "Against measurements on dense films and bulk glasses of oxides and oxynitrides, this method's mean error, and its root-mean-square error in a change, were: density 1% low and 5% (45 cases); Young's modulus 18% low and 21% (29 cases); index 1% high and 3% (34 cases); dielectric constant κ 3% low and 37% (76 cases); Tauc gap 13% low and 23% (31 cases, and 1 with no value). Over amorphous materials of all sorts, they were 1% high and 2% for 50 bond lengths, and 1% high and 13% for 53 coordination numbers. No formation energy or thermal conductivity was compared.", "properties": {"density": {"bar": "met", "least_change_taken_as_resolved": "12%"}, "Young's modulus": {"bar": "missed, with an error in a change of 21% (23% among films), against a bar of 11% and 64% for predicting no change", "least_change_taken_as_resolved": "26%"}, "refractive index": {"bar": "missed, with an error in a change of 4.1% among films, against a bar of 3.5% and 19% for predicting no change", "least_change_taken_as_resolved": "7%"}, "dielectric constant κ": {"bar": "missed, with an error in a change of 37% (45% among films), against a bar of 15% and 90% for predicting no change", "least_change_taken_as_resolved": "57%"}, "Tauc gap": {"bar": "missed, with an error in a change of 23%, against a bar of 9% and 39% for predicting no change", "least_change_taken_as_resolved": "26%"}, "mean bond length": {"bar": "missed, with an error in a change of 2.7% among films, against a bar of 2% and 22% for predicting no change", "least_change_taken_as_resolved": "4%"}, "mean coordination number": {"bar": "missed, with an error in a change of 13% (15% among films), against a bar of 10% and 69% for predicting no change", "least_change_taken_as_resolved": "17%"}}}, "atoms_in_the_cell": {"O": 68, "Si": 6, "Ta": 16, "Ti": 8}, "density_g_per_cm3": 5.456, "youngs_modulus_gpa": 70.236, "mean_coordination": 5.067, "mean_bond_length_angstrom": 1.871, "formation_energy_ev_per_atom": -3.038, "static_dielectric_constant": 13.658, "refractive_index": 1.999, "tauc_gap_ev": 4.484, "bulk_modulus_gpa": 43.152, "shear_modulus_gpa": 28.581, "electronic_dielectric_constant": 3.834, "hse06_gap_between_levels_at_gamma_ev": 4.265, "failures": [], "structure_from_the_learned_potential": {"cubic_cell_side_angstrom": 11.186, "positions_angstrom": {"O": [[9.726, 6.87, 9.388], [9.476, 10.344, 3.158], [6.658, 0.037, 4.028], [9.736, 7.579, 2.332], [9.558, 1.992, 8.252], [10.5, 8.391, 7.299], [11.027, 7.931, 0.165], [2.868, 8.626, 2.549], [11.008, 6.092, 4.982], [8.341, 1.134, 10.776], [4.983, 10.785, 6.99], [8.706, 1.179, 5.628], [6.165, 2.337, 9.441], [2.861, 5.285, 3.608], [1.15, 8.87, 5.002], [3.425, 3.47, 0.091], [7.477, 4.052, 6.982], [10.195, 4.7, 7.456], [5.235, 8.745, 0.965], [3.342, 6.262, 0.996], [7.732, 9.379, 1.749], [8.274, 3.264, 1.412], [2.597, 9.681, 7.17], [4.795, 4.354, 2.115], [7.31, 7.488, 11.089], [4.956, 6.811, 7.407], [8.463, 8.945, 8.686], [6.819, 10.047, 10.562], [5.871, 1.942, 6.414], [6.005, 6.018, 5.201], [0.951, 6.495, 2.484], [4.892, 6.834, 2.979], [7.302, 3.067, 3.938], [2.228, 7.017, 7.091], [1.085, 4.264, 5.731], [9.466, 9.691, 10.981], [9.775, 1.701, 3.341], [7.09, 6.081, 8.677], [1.202, 3.172, 3.255], [3.529, 2.036, 2.305], [10.445, 4.687, 2.54], [2.683, 9.319, 11.003], [9.1, 5.64, 0.487], [9.706, 3.916, 4.96], [4.192, 8.81, 8.808], [8.223, 4.04, 9.876], [7.162, 0.285, 8.216], [0.782, 5.26, 11.171], [6.676, 8.734, 6.887], [3.269, 6.097, 9.355], [8.766, 9.664, 5.308], [6.758, 8.262, 4.03], [4.165, 0.184, 9.455], [1.072, 8.737, 8.973], [0.519, 9.822, 2.031], [3.684, 2.146, 7.836], [8.354, 6.697, 6.356], [10.899, 11.08, 6.308], [10.106, 10.66, 8.929], [0.736, 0.436, 3.976], [3.477, 4.758, 7.036], [2.953, 2.349, 5.289], [0.801, 2.199, 7.173], [1.403, 0.226, 8.908], [4.432, 8.278, 5.213], [5.765, 2.347, 0.839], [3.104, 11.057, 3.734], [1.839, 3.859, 8.928]], "Si": [[4.384, 3.001, 1.334], [5.478, 7.31, 4.409], [3.506, 6.206, 7.722], [10.694, 4.78, 5.93], [6.765, 8.88, 0.489], [3.927, 5.669, 2.446]], "Ta": [[2.755, 10.088, 9.236], [8.219, 10.813, 9.526], [7.02, 1.601, 5.051], [7.362, 2.669, 11.001], [0.953, 5.085, 3.71], [5.264, 1.161, 8.209], [8.584, 8.472, 6.79], [4.808, 8.945, 7.014], [10.432, 8.632, 9.477], [2.379, 3.191, 7.012], [1.747, 9.793, 3.514], [2.395, 4.779, 10.378], [2.291, 1.695, 3.726], [9.961, 9.233, 1.594], [10.707, 6.226, 1.144], [9.099, 3.347, 3.168]], "Ti": [[1.252, 8.511, 6.877], [3.533, 8.207, 0.958], [8.858, 3.616, 8.113], [11.108, 0.801, 7.898], [7.653, 9.731, 3.665], [6.792, 5.765, 6.883], [8.18, 6.219, 10.11], [10.09, 0.216, 4.715]]}}, "structure_relaxed_by_dft": {"cubic_cell_side_angstrom": 11.133, "positions_angstrom": {"O": [[9.643, 6.808, 9.361], [9.432, 10.311, 3.152], [6.675, 0.133, 4.051], [9.654, 7.562, 2.316], [9.56, 2.005, 8.273], [10.445, 8.301, 7.268], [10.972, 7.904, 0.161], [2.852, 8.528, 2.538], [10.967, 6.131, 4.992], [8.338, 1.112, 10.718], [4.957, 10.721, 6.969], [8.714, 1.195, 5.707], [6.164, 2.335, 9.385], [2.855, 5.291, 3.576], [1.125, 8.808, 4.978], [3.399, 3.428, 0.068], [7.498, 3.952, 6.873], [10.166, 4.723, 7.464], [5.18, 8.754, 0.966], [3.314, 6.194, 0.949], [7.681, 9.394, 1.722], [8.247, 3.215, 1.431], [2.565, 9.669, 7.139], [4.782, 4.306, 2.086], [7.222, 7.468, 11.017], [4.963, 6.775, 7.368], [8.402, 8.879, 8.626], [6.771, 10.018, 10.468], [5.782, 1.972, 6.403], [5.971, 5.979, 5.139], [0.929, 6.498, 2.462], [4.897, 6.8, 2.903], [7.286, 3.135, 3.974], [2.258, 6.994, 7.043], [1.124, 4.318, 5.737], [9.398, 9.643, 10.899], [9.716, 1.686, 3.367], [7.085, 5.959, 8.593], [1.188, 3.174, 3.272], [3.487, 1.995, 2.274], [10.403, 4.691, 2.532], [2.629, 9.295, 10.977], [8.988, 5.618, 0.533], [9.728, 3.914, 4.957], [4.144, 8.74, 8.771], [8.207, 4.015, 9.861], [7.152, 0.311, 8.118], [0.74, 5.232, 11.107], [6.632, 8.687, 6.822], [3.269, 6.051, 9.311], [8.731, 9.642, 5.283], [6.714, 8.261, 3.997], [4.177, 0.164, 9.465], [1.072, 8.701, 8.929], [0.525, 9.79, 2.004], [3.623, 2.084, 7.835], [8.308, 6.627, 6.284], [10.883, 10.958, 6.316], [10.075, 10.579, 8.858], [0.724, 0.43, 3.976], [3.526, 4.7, 7.005], [2.977, 2.348, 5.263], [0.763, 2.171, 7.017], [1.41, 0.275, 8.896], [4.372, 8.212, 5.16], [5.737, 2.279, 0.833], [3.099, 10.978, 3.721], [1.795, 3.844, 8.855]], "Si": [[4.356, 2.947, 1.312], [5.448, 7.281, 4.348], [3.514, 6.154, 7.68], [10.668, 4.813, 5.941], [6.705, 8.873, 0.474], [3.919, 5.629, 2.401]], "Ta": [[2.745, 10.054, 9.21], [8.19, 10.761, 9.444], [7.034, 1.677, 5.114], [7.343, 2.632, 10.963], [0.946, 5.085, 3.715], [5.244, 1.145, 8.177], [8.532, 8.41, 6.734], [4.754, 8.876, 6.965], [10.377, 8.573, 9.431], [2.365, 3.164, 6.985], [1.74, 9.726, 3.49], [2.364, 4.751, 10.33], [2.274, 1.679, 3.722], [9.898, 9.216, 1.575], [10.634, 6.205, 1.147], [9.067, 3.345, 3.179]], "Ti": [[1.236, 8.47, 6.84], [3.497, 8.154, 0.933], [8.833, 3.615, 8.098], [11.076, 0.808, 7.871], [7.602, 9.748, 3.647], [6.765, 5.673, 6.804], [8.111, 6.167, 10.09], [10.041, 0.209, 4.747]]}}, "run_times": ["melt and quench on the learned potential PET-MAD-S 1.6 (with VASP's single points, to correct its pressure), 6 runs (98 to 102 atoms): 3,750 to 6,588 s each on 4 vCPUs (AMD EPYC, Intel Xeon).", "r²SCAN+rVV10 relaxation in VASP, 6 runs (98 to 102 atoms): 1,284 to 3,074 s each on 16 vCPUs (AMD EPYC, Intel Xeon).", "r²SCAN response to a field in VASP, 4 runs (98 atoms): 1,445 to 2,441 s each on 16 vCPUs (AMD EPYC, Intel Xeon).", "r²SCAN response to a field in VASP (again, by damped steps, as the Born charges had missed their sum rule), 2 runs (98 atoms): 3,742 to 5,773 s each on 16 vCPUs (AMD EPYC).", "r²SCAN+rVV10 force constants in VASP, 4 runs (98 atoms): 704 to 1,171 s each on 16 vCPUs (AMD EPYC, Intel Xeon).", "r²SCAN+rVV10 elastic constants in VASP, 6 runs (98 to 102 atoms): 1,090 to 1,969 s each on 16 vCPUs (AMD EPYC, Intel Xeon).", "HSE06 levels in VASP, 4 runs (98 atoms): 207 to 332 s each on 16 vCPUs (AMD EPYC, Intel Xeon).", "r²SCAN optical spectrum in VASP, 4 runs (98 atoms): 538 to 863 s each on 16 vCPUs (AMD EPYC)."]}